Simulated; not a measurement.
{"formula": "Sc2NiS", "space_group": "Cmcm", "property": "electric field gradients and quadrupole couplings", "method": {"name": "r²SCAN", "program": "our DFT code", "known_error": "In our tests on 74 crystals, 83 quadrupole couplings of various elements lay typically 10% from the measured ones, and within 25% four times in five, though small ones can be far off."}, "notes": ["The gradients are for atoms at rest. Vzz is the tensor's principal value of largest size. A coupling is the size of eQVzz/h, for the isotope's tabulated quadrupole moment Q (Stone, IAEA, INDC(NDS)-0833, 2021). A site's number counts its element's sites in the structure's order.", "The gradient at Ni is less sure than the known error says. In our repeats of gradients over 0.3 × 10²¹ V/m² that passed our other checks, our DFT code's and VASP's sizes differed by over a quarter at 17 of 48 sites of Ni and 12 of 44 of Ir, against 4% of all others."], "caution": "Some of these results are doubtful; see the notes after them.", "structure": {"cell": {"a": 3.577, "b": 20.575, "c": 3.734}, "sites": [["Sc", "4c", 0, 0.0662, 0.25], ["Sc", "4c", 0, 0.3191, 0.25], ["Ni", "4c", 0, 0.4619, 0.25], ["S", "4c", 0, 0.192, 0.25]], "relaxed_in": "r²SCAN", "starting_structure": "a calculated one from the Alexandria database"}, "values": {"sites": {"Sc1": {"Vzz_1e21_V_per_m2": -0.81, "asymmetry": 0.57, "Vzz_axis": "along a", "isotope": "45Sc", "quadrupole_coupling_size_MHz": 4.28, "highest_NQR_line_MHz": 0.886}, "Sc2": {"Vzz_1e21_V_per_m2": -0.94, "asymmetry": 0.4, "Vzz_axis": "along b (towards a neighbouring S)", "isotope": "45Sc", "quadrupole_coupling_size_MHz": 5.01, "highest_NQR_line_MHz": 1.06}, "Ni": {"Vzz_1e21_V_per_m2": 4.25, "asymmetry": 0.68, "isotope": "61Ni", "quadrupole_coupling_size_MHz": 16.7, "highest_NQR_line_MHz": 8.96}, "S": {"Vzz_1e21_V_per_m2": 0.81, "asymmetry": 0.73, "isotope": "33S", "quadrupole_coupling_size_MHz": 1.36, "highest_NQR_line_MHz": 0.739}}}, "ground_state": {"method": "r²SCAN", "program": "our DFT code", "energy_above_hull_meV_per_atom": 24, "magnetic_order": "none"}, "notes_on_the_results": {"notes": ["At Ni and S, a coarser mesh of k-points may change the gradient by up to a quarter, or by 0.04 × 10²¹ V/m² where it is small."]}, "run_times": {"this_property": ["Our DFT code, r²SCAN single point with electric field gradients, 2 runs (8 atoms): 14 s (1,440 k-points) and 26 s (2,880 k-points) on 16 vCPUs (AMD EPYC)."]}}